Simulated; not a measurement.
{"formula": "CsLiCuBr4", "space_group": "P-1", "property": "relaxed structure and formation energy", "method": {"name": "r²SCAN+rVV10", "program": "dft"}, "notes": ["The hull is built from a list of measured and predicted phases of these elements, in the same method. Most of those were relaxed by a learned potential and then loosely by DFT, which in a few left the potential's cell as it was.", "In our tests the cohesive energies of 22 transition metals missed by 0.4 eV per atom on average, and a compound carries its elements' errors in proportion.", "A label such as Br1 counts that element's sites, in the structure's order.", "The formation energy is relative to bcc Cs, bcc Li, fcc Cu and solid Br₂.", "Our list of phases has no other structure of this formula, so none was compared.", "Without a U, the gap in r²SCAN+rVV10 of a compound with moments on an open d shell can be several times too narrow.", "r²SCAN+rVV10 can choose the wrong magnetic order, or give one to a crystal that really has none."], "structure": {"cell": {"a": 6.551, "b": 7.551, "c": 9.205, "alpha": 104.97, "beta": 106.04, "gamma": 94.6}, "sites": [["Cs", "2i", 0.2144, 0.1816, 0.3751], ["Li", "2i", 0.173, 0.3663, 0.855], ["Cu", "2i", 0.3542, 0.6899, 0.2004], ["Br", "2i", 0.0727, 0.76, 0.0102], ["Br", "2i", 0.1648, 0.6706, 0.3879], ["Br", "2i", 0.3575, 0.0777, 0.772], ["Br", "2i", 0.4542, 0.56, 0.7886]], "relaxed_in": "r²SCAN+rVV10", "before_relaxation": {"source": "a calculated one from the Alexandria database", "space_group": "P2_1/m", "cell": {"a": 6.514, "b": 7.782, "c": 10.037, "beta": 108.02}, "sites": [["Cs", "2e", 0.215, 0.25, 0.3887], ["Li", "2e", 0.165, 0.25, 0.8105], ["Cu", "2e", 0.6553, 0.25, 0.804], ["Br", "2e", 0.8114, 0.25, 0.604], ["Br", "2e", 0.9774, 0.25, 0.9949], ["Br", "4f", 0.4053, 0.0134, 0.765]]}}, "values": {"formation_energy_eV_per_atom": -1.248, "energy_above_hull_meV_per_atom": 46, "cohesive_energy_eV_per_atom": 3.03, "band_gap_eV": 0.73, "gap_is_direct": false, "least_direct_gap_eV": 0.8, "density_g_per_cm3": 4.16, "volume_Å3_per_atom": 29.79, "magnetic_order": "antiferromagnetic", "kind_of_order_is_decided_in_this_method": true, "net_moment_μB_per_formula_unit": 0.0, "dimensions_of_bonding": 3, "is_polar": false, "nearest_neighbours_Å": {"Cu–Br": 2.36, "Li–Br": 2.55, "Cs–Br": 3.67}, "neighbours": {"Cs": "11 Br at 3.67 to 3.96 Å and 2 Cu at 3.93 and 3.96 Å", "Li": "5 Br (4 at 2.55 to 2.62 and 1 at 3.15 Å) [1 more Br at 3.38 Å]", "Cu": "4 Br at 2.36 to 2.41 Å [CuBr₄, with angles of 98 to 136°]", "Br1": "1 Cu at 2.37 Å, 2 Li at 2.55 and 3.15 Å and 2 Cs at 3.68 and 3.82 Å", "Br2": "1 Cu at 2.41 Å, 1 Li at 2.61 Å and 4 Cs at 3.71 to 3.96 Å", "Br3": "1 Cu at 2.38 Å, 1 Li at 2.62 Å and 3 Cs (1 at 3.79, 1 at 3.82 and 1 at 3.89 Å)", "Br4": "1 Cu at 2.36 Å, 1 Li at 2.56 Å and 2 Cs at 3.67 and 3.93 Å"}, "shortest_distances_of_other_pairs_Å": {"Li–Cu": 3.31}, "lowest_mixture_of_other_formulas": [{"formula": "CsCuBr3", "space_group": "I4/mmm", "share_of_atoms": 0.714, "formation_energy_eV_per_atom": -1.117, "structure_is_by_analogy": true}, {"formula": "LiBr", "space_group": "Fm-3m", "share_of_atoms": 0.286, "formation_energy_eV_per_atom": -1.736, "structure_is_from": "the Materials Project"}], "energy_above_that_mixture_meV_per_atom": 46}, "notes_on_the_results": {"notes": ["DFT reaches this structure both by itself and after a learned potential has taken the relaxation's first steps. No distortion of lower symmetry was looked for, except any that an order of spins or orbitals brings, so the crystal may be unstable against one.", "The crystal's relaxation began in space group P2_1/m with 14 atoms in the primitive cell, and didn't keep that symmetry.", "Through its 5 Br, Li shares edges with 1 Li and 2 Cu, and a corner with 1 Cu. Through its 4 Br, Cu shares edges with 2 Li, and a corner with 1 Li. That count leaves out Cs.", "The band gap is indirect, from Γ to the zone-boundary point k = (0, 0.5, 0). The least direct gap lies at the zone-boundary point k = (0, 0.5, 0). Here k is in the reciprocal axes of the conventional cell."], "on_the_method": {"known_error": "On compounds with a large volume per atom in our tests, it missed measured formation enthalpies by 0.06 eV per atom and volumes by 1.7% on average. Its competing phases and elements may have used any of our builds. Put on one zero, their energies agreed within 0.13 meV per atom in nine of ten, but about one magnetic run in fifty ended in another state."}}, "run_times": {"relaxation_and_ground_state": ["The learned potential PET-MAD, first guess at the structure, which DFT may not use (14 atoms): 9 s on 4 vCPUs (Intel Xeon).", "r²SCAN+rVV10 single point, 3 runs (14 atoms): from 11 s (54 k-points, light settings) to 17 s (24 k-points, spin-polarised) on 4 vCPUs (Intel Xeon), summing to 42 s.", "r²SCAN+rVV10 single point, 44 runs (spin-polarised): from 7 s (14 atoms, 48 k-points, light settings) to 59 s (28 atoms, 48 k-points) on 16 vCPUs, summing to 17 min.", "r²SCAN+rVV10 relaxation, 7 runs (spin-polarised): from 17 s (28 atoms, 48 k-points, 2 steps) to 6.1 min (28 atoms, 48 k-points, 17 steps) on 16 vCPUs, summing to 12 min.", "r²SCAN+rVV10 single point with band energies, 3 runs (14 atoms, 112 k-points, spin-polarised): from 42 s (bands at 30 k-points) to 90 s (bands at 202 k-points) on 16 vCPUs (Intel Xeon), summing to 3.1 min.", "Together these used 8.5 vCPU-hours."]}}